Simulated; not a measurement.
{"formula": "MnPd3Zn2", "space_group": "Cmmm", "property": "relaxed structure and formation energy", "method": {"name": "r²SCAN", "program": "dft", "known_error": "On magnetic metals in our tests, it missed measured formation enthalpies by 0.08 eV per atom and volumes by 2% on average. Its competing phases and elements may have used any of our builds. Put on one zero, their energies agreed within 0.13 meV per atom in nine of ten, but about one magnetic run in fifty ended in another state."}, "notes": ["A learned potential took the relaxation's first steps, and DFT finished it. No distortion of lower symmetry was looked for, except any that an order of spins or orbitals brings, so the crystal may be unstable against one.", "The hull is built from a list of measured and predicted phases of these elements, in the same method. Most of those were relaxed by a learned potential and then loosely by DFT, which in a few left the potential's cell as it was.", "In our tests the cohesive energies of 22 transition metals missed by 0.4 eV per atom on average, and a compound carries its elements' errors in proportion.", "The states at the Fermi level are averaged over about 0.1 eV.", "A label such as Pd1 counts that element's sites, in the structure's order.", "The formation energy is relative to antiferromagnetic δ-Mn (lower in r²SCAN than its usual form), fcc Pd (ferromagnetic in r²SCAN, unlike the real metal; the moments lower that metal by about 10 meV per Pd atom) and hcp Zn.", "Our list of phases has no other structure of this formula, so none was compared.", "r²SCAN can give a metal moments that are too large, or that the real one lacks, and can choose the wrong order."], "values": {"formation_energy_eV_per_atom": -0.573, "energy_above_hull_meV_per_atom": 6, "cohesive_energy_eV_per_atom": 3.65, "band_gap_eV": 0.0, "states_at_fermi_level_per_eV_per_atom": 0.2, "unenhanced_sommerfeld_coefficient_mJ_per_K2_per_mol_of_atoms": 0.47, "density_g_per_cm3": 9.83, "volume_Å3_per_atom": 14.22, "magnetic_order": "antiferromagnetic", "kind_of_order_is_decided_in_this_method": true, "net_moment_μB_per_formula_unit": 0.0, "dimensions_of_bonding": 3, "is_polar": false, "nearest_neighbours_Å": {"Pd–Zn": 2.62, "Mn–Pd": 2.69}, "neighbours": {"Mn": "8 Pd at 2.69 Å, 2 Mn at 2.86 Å and 2 Zn at 2.89 Å [cuboctahedron]", "Pd1": "6 Zn (2 at 2.64, 2 at 2.65 and 2 at 2.68 Å), 2 Mn at 2.69 Å and 4 Pd at 2.87 Å [cuboctahedron]", "Pd2": "5 Zn (1 at 2.62, 3 at 2.63 and 1 at 2.68 Å), 3 Mn at 2.69 Å and 4 Pd (2 at 2.87 and 2 at 2.90 Å)", "Zn1": "8 Pd at 2.68 Å and 4 Mn at 2.89 Å [cuboctahedron]", "Zn2": "8 Pd (4 at 2.62 and 4 at 2.64 Å) and 4 Zn at 2.89 Å [cuboctahedron]", "Zn3": "8 Pd (6 at 2.63 and 2 at 2.65 Å) and 4 Zn (2 at 2.87 and 2 at 2.89 Å) [cuboctahedron]"}, "lowest_mixture_of_other_formulas": [{"formula": "PdZn", "space_group": "P4/mmm", "share_of_atoms": 0.667, "formation_energy_eV_per_atom": -0.596, "structure_is_from": "the Materials Project"}, {"formula": "MnPd", "space_group": "P4/mmm", "share_of_atoms": 0.333, "formation_energy_eV_per_atom": -0.544, "structure_is_from": "the Materials Project"}], "energy_above_that_mixture_meV_per_atom": 6}, "structure": {"cell": {"a": 4.08, "b": 12.228, "c": 6.84}, "sites": [["Mn", "4i", 0, 0.1679, 0], ["Pd", "4k", 0, 0, 0.2548], ["Pd", "8n", 0, 0.3344, 0.2571], ["Zn", "2b", 0.5, 0, 0], ["Zn", "2c", 0.5, 0, 0.5], ["Zn", "4j", 0, 0.1674, 0.5]], "relaxed_in": "r²SCAN", "before_relaxation": {"source": "a calculated one from the Alexandria database", "space_group": "Cmmm", "cell": {"a": 4.142, "b": 12.406, "c": 6.841}, "sites": [["Mn", "4i", 0, 0.1643, 0], ["Pd", "4k", 0, 0, 0.2559], ["Pd", "8n", 0, 0.3338, 0.2519], ["Zn", "2b", 0.5, 0, 0], ["Zn", "2c", 0.5, 0, 0.5], ["Zn", "4j", 0, 0.1684, 0.5]]}}, "notes_on_the_results": {"notes": ["Its electrons could fill whole bands, but these overlap the next by at least 1.76 eV."]}, "run_times": {"relaxation_and_ground_state": ["The learned potential PET-OMat, first guess at the structure, which DFT may not use (12 atoms): 10 s on 4 vCPUs (AMD EPYC).", "r²SCAN single point (12 atoms, 48 k-points, spin-polarised): 21 s on 4 vCPUs (AMD EPYC).", "r²SCAN single point, 16 runs (spin-polarised): from 11 s (12 atoms, 300 k-points, light settings) to 50 s (24 atoms, 270 k-points) on 16 vCPUs (AMD EPYC), summing to 5.7 min.", "r²SCAN relaxation, 4 runs (spin-polarised): from 21 s (12 atoms, 216 k-points, 6 steps) to 57 s (24 atoms, 108 k-points, 6 steps) on 16 vCPUs (AMD EPYC), summing to 2.7 min.", "r²SCAN single point with band energies (24 atoms, 270 k-points, bands at 147 k-points, spin-polarised): 75 s on 16 vCPUs (AMD EPYC).", "Together these used 2.6 vCPU-hours."]}}